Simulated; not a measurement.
{"series": "A free film of polar orthorhombic (Pca2₁) ZrO2 with (110) faces, at its crystal's own lattice, bare", "what_changes": "the thickness", "about": "These values are gathered from the members' own records, and the series may have further members that aren't given here. A pair of members is compared in the methods that have both. The methods disagree on it if two put it in opposite orders, each by more than any stated margin, and it's otherwise too close to tell if one is within that margin. Signs are counted likewise. A percentage is null where the mean size is within the margin. Agreement between methods doesn't show that they're right.", "quantities": [{"quantity": "the mean surface energy of its two faces, in J/m²", "methods_and_checks": ["Single points, in VASP unless another code is named, on r²SCAN+rVV10 structures that the learned potential PET-MAD searched, at 0 K with static nuclei. One-shot HSE06 is HSE06's energy and levels on r²SCAN+rVV10's orbitals, without self-consistency. r²SCAN+rVV10's bare surface energies, as means over Wulff shapes, against 17 measured on oxides, nearly all by calorimetry on powders: 28% off on average (our mark is 25%), and 7 are too large in size; the changes between them are 79% off (mark 50%), and 37 of 49 go the right way. This missed our marks. The measurements disagree too: monoclinic ZrO2 has 3.45 J/m² by its heat of solution (Radha et al., 2009), and 1.93 by that of adsorbing water (Drazin and Castro, 2015). r²SCAN+rVV10's shifts of the outer atoms, against 18 from diffraction on TiO2, Al2O3, MgO and ZnO: 64% off on average (our mark is 40%), and 12 are too large in size; 16 of 18 have the right sign. This missed our marks. A search with twice the effort, from another seed, found a lower form, by over 0.02 J/m², in 0 of 40 bare films that keep their phase. The largest gain was 0.00 J/m², or 0% of their mean surface energy. The records give the forms so found, but a film with no such start may have missed as much."], "members": [{"member": "3 layers", "note": "It has left its phase, as it was cut. Its cut leaves two unlike faces."}, {"member": "4 layers", "note": "A film that we count as having left this phase is 0.07 J/m² lower in r²SCAN+rVV10.", "r²SCAN+rVV10": 1.803, "r²SCAN": 1.579, "PBEsol": 1.45, "LDA": 1.646, "one-shot HSE06": 1.455, "HSE06": 1.453}, {"member": "5 layers", "note": "Its cut leaves two unlike faces.", "r²SCAN+rVV10": 1.975, "r²SCAN": 1.743, "PBEsol": 1.637, "LDA": 1.865, "one-shot HSE06": 1.63, "HSE06": 1.628}, {"member": "6 layers", "r²SCAN+rVV10": 1.868, "r²SCAN": 1.639, "PBEsol": 1.509, "LDA": 1.704, "one-shot HSE06": 1.516, "HSE06": 1.514}, {"member": "7 layers", "note": "Its cut leaves two unlike faces.", "r²SCAN+rVV10": 1.959, "r²SCAN": 1.723, "PBEsol": 1.616, "LDA": 1.843, "one-shot HSE06": 1.611, "HSE06": 1.609}, {"member": "8 layers", "r²SCAN+rVV10": 1.885, "r²SCAN": 1.654, "PBEsol": 1.527, "LDA": 1.723, "one-shot HSE06": 1.532, "HSE06": 1.53}, {"member": "10 layers", "r²SCAN+rVV10": 1.888, "r²SCAN": 1.656, "PBEsol": 1.529, "LDA": 1.723, "one-shot HSE06": 1.534}, {"member": "12 layers", "r²SCAN+rVV10": 1.889, "r²SCAN": 1.656, "PBEsol": 1.53, "LDA": 1.726, "one-shot HSE06": 1.533}, {"member": "16 layers", "r²SCAN+rVV10": 1.887, "r²SCAN": 1.655, "PBEsol": 1.527, "LDA": 1.72, "one-shot HSE06": 1.533}], "agreement": {"margin": 0.02, "all methods": {"on_each_member's_sign": {"agree": 8, "disagree": 0}, "on_each_pair's_order": {"agree": 17, "disagree": 0, "too_close_to_tell": 11}}, "r²SCAN against r²SCAN+rVV10": {"on_each_member's_sign": {"agree": 8, "disagree": 0}, "on_each_pair's_order": {"agree": 17, "disagree": 0, "too_close_to_tell": 11}, "mean_difference": -0.231, "mean_absolute_difference_as_percent_of_the_mean_size": 12.2, "mean_absolute_difference_in_changes_between_members_as_percent_of_their_mean_size": 6.4}, "PBEsol against r²SCAN+rVV10": {"on_each_member's_sign": {"agree": 8, "disagree": 0}, "on_each_pair's_order": {"agree": 18, "disagree": 0, "too_close_to_tell": 10}, "mean_difference": -0.354, "mean_absolute_difference_as_percent_of_the_mean_size": 18.7, "mean_absolute_difference_in_changes_between_members_as_percent_of_their_mean_size": 15.1}, "LDA against r²SCAN+rVV10": {"on_each_member's_sign": {"agree": 8, "disagree": 0}, "on_each_pair's_order": {"agree": 18, "disagree": 0, "too_close_to_tell": 10}, "mean_difference": -0.151, "mean_absolute_difference_as_percent_of_the_mean_size": 7.9, "mean_absolute_difference_in_changes_between_members_as_percent_of_their_mean_size": 39.8}, "one-shot HSE06 against r²SCAN+rVV10": {"on_each_member's_sign": {"agree": 8, "disagree": 0}, "on_each_pair's_order": {"agree": 17, "disagree": 0, "too_close_to_tell": 11}, "mean_difference": -0.351, "mean_absolute_difference_as_percent_of_the_mean_size": 18.5, "mean_absolute_difference_in_changes_between_members_as_percent_of_their_mean_size": 7.5}, "HSE06 against r²SCAN+rVV10": {"on_each_member's_sign": {"agree": 5, "disagree": 0}, "on_each_pair's_order": {"agree": 8, "disagree": 0, "too_close_to_tell": 2}, "mean_difference": -0.351, "mean_absolute_difference_as_percent_of_the_mean_size": 18.5, "mean_absolute_difference_in_changes_between_members_as_percent_of_their_mean_size": 4.6}}}, {"quantity": "the film's energy over the compound's usual crystal, in meV per cation", "methods_and_checks": ["Single points, in VASP unless another code is named, on r²SCAN+rVV10 structures that the learned potential PET-MAD searched, at 0 K with static nuclei. One-shot HSE06 is HSE06's energy and levels on r²SCAN+rVV10's orbitals, without self-consistency. r²SCAN+rVV10's bare surface energies, as means over Wulff shapes, against 17 measured on oxides, nearly all by calorimetry on powders: 28% off on average (our mark is 25%), and 7 are too large in size; the changes between them are 79% off (mark 50%), and 37 of 49 go the right way. This missed our marks. The measurements disagree too: monoclinic ZrO2 has 3.45 J/m² by its heat of solution (Radha et al., 2009), and 1.93 by that of adsorbing water (Drazin and Castro, 2015). r²SCAN+rVV10's shifts of the outer atoms, against 18 from diffraction on TiO2, Al2O3, MgO and ZnO: 64% off on average (our mark is 40%), and 12 are too large in size; 16 of 18 have the right sign. This missed our marks. A search with twice the effort, from another seed, found a lower form, by over 0.02 J/m², in 0 of 40 bare films that keep their phase. The largest gain was 0.00 J/m², or 0% of their mean surface energy. The records give the forms so found, but a film with no such start may have missed as much."], "members": [{"member": "3 layers", "note": "It has left its phase, as it was cut. Its cut leaves two unlike faces.", "r²SCAN+rVV10": 1415.0, "r²SCAN": 1253.0, "PBEsol": 1185.4, "LDA": 1372.5, "one-shot HSE06": 1166.6, "HSE06": 1166.6}, {"member": "4 layers", "note": "A film that we count as having left this phase is 0.07 J/m² lower in r²SCAN+rVV10.", "r²SCAN+rVV10": 1080.5, "r²SCAN": 965.8, "PBEsol": 893.2, "LDA": 994.9, "one-shot HSE06": 906.3, "HSE06": 905.4}, {"member": "5 layers", "note": "Its cut leaves two unlike faces.", "r²SCAN+rVV10": 951.3, "r²SCAN": 858.4, "PBEsol": 811.8, "LDA": 905.2, "one-shot HSE06": 818.6, "HSE06": 818.1}, {"member": "6 layers", "r²SCAN+rVV10": 756.9, "r²SCAN": 683.5, "PBEsol": 635.9, "LDA": 698.9, "one-shot HSE06": 648.5, "HSE06": 648.1}, {"member": "7 layers", "note": "Its cut leaves two unlike faces.", "r²SCAN+rVV10": 683.8, "r²SCAN": 620.8, "PBEsol": 587.9, "LDA": 650.8, "one-shot HSE06": 596.3, "HSE06": 596.0}, {"member": "8 layers", "r²SCAN+rVV10": 581.4, "r²SCAN": 529.5, "PBEsol": 495.0, "LDA": 539.6, "one-shot HSE06": 506.5, "HSE06": 506.2}, {"member": "10 layers", "r²SCAN+rVV10": 472.8, "r²SCAN": 434.2, "PBEsol": 406.9, "LDA": 439.9, "one-shot HSE06": 418.2}, {"member": "12 layers", "r²SCAN+rVV10": 399.9, "r²SCAN": 370.1, "PBEsol": 348.0, "LDA": 373.8, "one-shot HSE06": 358.8}, {"member": "16 layers", "r²SCAN+rVV10": 308.4, "r²SCAN": 290.0, "PBEsol": 273.7, "LDA": 289.5, "one-shot HSE06": 284.7}], "agreement": {"margin": 3.0, "all methods": {"on_each_member's_sign": {"agree": 9, "disagree": 0}, "on_each_pair's_order": {"agree": 36, "disagree": 0}}, "r²SCAN against r²SCAN+rVV10": {"on_each_member's_sign": {"agree": 9, "disagree": 0}, "on_each_pair's_order": {"agree": 36, "disagree": 0}, "mean_difference": -71.6, "mean_absolute_difference_as_percent_of_the_mean_size": 9.7, "mean_absolute_difference_in_changes_between_members_as_percent_of_their_mean_size": 12.6}, "PBEsol against r²SCAN+rVV10": {"on_each_member's_sign": {"agree": 9, "disagree": 0}, "on_each_pair's_order": {"agree": 36, "disagree": 0}, "mean_difference": -112.0, "mean_absolute_difference_as_percent_of_the_mean_size": 15.2, "mean_absolute_difference_in_changes_between_members_as_percent_of_their_mean_size": 18.0}, "LDA against r²SCAN+rVV10": {"on_each_member's_sign": {"agree": 9, "disagree": 0}, "on_each_pair's_order": {"agree": 36, "disagree": 0}, "mean_difference": -42.8, "mean_absolute_difference_as_percent_of_the_mean_size": 5.8, "mean_absolute_difference_in_changes_between_members_as_percent_of_their_mean_size": 5.2}, "one-shot HSE06 against r²SCAN+rVV10": {"on_each_member's_sign": {"agree": 9, "disagree": 0}, "on_each_pair's_order": {"agree": 36, "disagree": 0}, "mean_difference": -105.0, "mean_absolute_difference_as_percent_of_the_mean_size": 14.2, "mean_absolute_difference_in_changes_between_members_as_percent_of_their_mean_size": 19.6}, "HSE06 against r²SCAN+rVV10": {"on_each_member's_sign": {"agree": 6, "disagree": 0}, "on_each_pair's_order": {"agree": 15, "disagree": 0}, "mean_difference": -138.0, "mean_absolute_difference_as_percent_of_the_mean_size": 15.1, "mean_absolute_difference_in_changes_between_members_as_percent_of_their_mean_size": 20.8}}}, {"quantity": "the film's gap, in eV", "methods_and_checks": ["Single points, in VASP unless another code is named, on r²SCAN+rVV10 structures that the learned potential PET-MAD searched, at 0 K with static nuclei. One-shot HSE06 is HSE06's energy and levels on r²SCAN+rVV10's orbitals, without self-consistency. The crystals' ionisation energies in HSE06, one-shot or self-consistent, against 9 from photoemission on oxides and GaN: 7% off on average (our mark is 10%), and 3 are too large in size; the changes between them are 71% off (mark 50%), and 24 of 27 go the right way. This missed our marks. A search with twice the effort, from another seed, found a lower form, by over 0.02 J/m², in 0 of 40 bare films that keep their phase. The largest gain was 0.00 J/m², or 0% of their mean surface energy. The records give the forms so found, but a film with no such start may have missed as much. One-shot gaps are wider than self-consistent ones by 10% in TiO2, 32% in CeO2, and within 5% of them in our other compounds that had both."], "members": [{"member": "3 layers", "note": "It has left its phase, as it was cut. Its cut leaves two unlike faces.", "r²SCAN+rVV10": 3.84, "one-shot HSE06": 5.02, "HSE06": 4.92}, {"member": "4 layers", "note": "A film that we count as having left this phase is 0.07 J/m² lower in r²SCAN+rVV10.", "r²SCAN+rVV10": 4.09, "one-shot HSE06": 5.27, "HSE06": 5.17}, {"member": "5 layers", "note": "Its cut leaves two unlike faces.", "r²SCAN+rVV10": 3.54, "one-shot HSE06": 4.75, "HSE06": 4.62}, {"member": "6 layers", "r²SCAN+rVV10": 4.0, "one-shot HSE06": 5.19, "HSE06": 5.09}, {"member": "7 layers", "note": "Its cut leaves two unlike faces.", "r²SCAN+rVV10": 3.55, "one-shot HSE06": 4.76, "HSE06": 4.65}, {"member": "8 layers", "r²SCAN+rVV10": 3.98, "one-shot HSE06": 5.18, "HSE06": 5.07}, {"member": "10 layers", "r²SCAN+rVV10": 3.98, "one-shot HSE06": 5.17}, {"member": "12 layers", "r²SCAN+rVV10": 3.98, "one-shot HSE06": 5.17}, {"member": "16 layers", "r²SCAN+rVV10": 3.97, "one-shot HSE06": 5.16}], "agreement": {"margin": 0.05, "all methods": {"on_each_member's_sign": {"agree": 9, "disagree": 0}, "on_each_pair's_order": {"agree": 25, "disagree": 0, "too_close_to_tell": 11}}, "one-shot HSE06 against r²SCAN+rVV10": {"on_each_member's_sign": {"agree": 9, "disagree": 0}, "on_each_pair's_order": {"agree": 25, "disagree": 0, "too_close_to_tell": 11}, "mean_difference": 1.19, "mean_absolute_difference_as_percent_of_the_mean_size": 30.7, "mean_absolute_difference_in_changes_between_members_as_percent_of_their_mean_size": 6.0}, "HSE06 against r²SCAN+rVV10": {"on_each_member's_sign": {"agree": 6, "disagree": 0}, "on_each_pair's_order": {"agree": 13, "disagree": 0, "too_close_to_tell": 2}, "mean_difference": 1.09, "mean_absolute_difference_as_percent_of_the_mean_size": 28.3, "mean_absolute_difference_in_changes_between_members_as_percent_of_their_mean_size": 3.3}}}, {"quantity": "the crystal's ionisation energy through the film's faces, as their mean, in eV", "methods_and_checks": ["Single points, in VASP unless another code is named, on r²SCAN+rVV10 structures that the learned potential PET-MAD searched, at 0 K with static nuclei. One-shot HSE06 is HSE06's energy and levels on r²SCAN+rVV10's orbitals, without self-consistency. The crystals' ionisation energies in HSE06, one-shot or self-consistent, against 9 from photoemission on oxides and GaN: 7% off on average (our mark is 10%), and 3 are too large in size; the changes between them are 71% off (mark 50%), and 24 of 27 go the right way. This missed our marks. A search with twice the effort, from another seed, found a lower form, by over 0.02 J/m², in 0 of 40 bare films that keep their phase. The largest gain was 0.00 J/m², or 0% of their mean surface energy. The records give the forms so found, but a film with no such start may have missed as much. One-shot gaps are wider than self-consistent ones by 10% in TiO2, 32% in CeO2, and within 5% of them in our other compounds that had both."], "members": [{"member": "3 layers", "note": "It has left its phase, as it was cut. Its cut leaves two unlike faces."}, {"member": "4 layers", "note": "A film that we count as having left this phase is 0.07 J/m² lower in r²SCAN+rVV10.", "r²SCAN+rVV10": 6.13, "one-shot HSE06": 6.88, "HSE06": 6.81}, {"member": "5 layers", "note": "Its cut leaves two unlike faces.", "r²SCAN+rVV10": 6.17, "one-shot HSE06": 6.91, "HSE06": 6.85}, {"member": "6 layers", "r²SCAN+rVV10": 6.12, "one-shot HSE06": 6.86, "HSE06": 6.79}, {"member": "7 layers", "note": "Its cut leaves two unlike faces.", "r²SCAN+rVV10": 6.18, "one-shot HSE06": 6.92, "HSE06": 6.86}, {"member": "8 layers", "r²SCAN+rVV10": 6.11, "one-shot HSE06": 6.85, "HSE06": 6.78}, {"member": "10 layers", "r²SCAN+rVV10": 6.11, "one-shot HSE06": 6.85}, {"member": "12 layers", "r²SCAN+rVV10": 6.11, "one-shot HSE06": 6.86}, {"member": "16 layers", "r²SCAN+rVV10": 6.1, "one-shot HSE06": 6.85}], "agreement": {"margin": 0.05, "all methods": {"on_each_member's_sign": {"agree": 8, "disagree": 0}, "on_each_pair's_order": {"agree": 8, "disagree": 0, "too_close_to_tell": 20}}, "one-shot HSE06 against r²SCAN+rVV10": {"on_each_member's_sign": {"agree": 8, "disagree": 0}, "on_each_pair's_order": {"agree": 8, "disagree": 0, "too_close_to_tell": 20}, "mean_difference": 0.744, "mean_absolute_difference_as_percent_of_the_mean_size": 12.1, "mean_absolute_difference_in_changes_between_members_as_percent_of_their_mean_size": null}, "HSE06 against r²SCAN+rVV10": {"on_each_member's_sign": {"agree": 5, "disagree": 0}, "on_each_pair's_order": {"agree": 3, "disagree": 0, "too_close_to_tell": 7}, "mean_difference": 0.676, "mean_absolute_difference_as_percent_of_the_mean_size": 11.0, "mean_absolute_difference_in_changes_between_members_as_percent_of_their_mean_size": null}}}, {"quantity": "the mean surface stress, in N/m", "methods_and_checks": ["Single points, in VASP unless another code is named, on r²SCAN+rVV10 structures that the learned potential PET-MAD searched, at 0 K with static nuclei. One-shot HSE06 is HSE06's energy and levels on r²SCAN+rVV10's orbitals, without self-consistency. It hasn't been checked against measurements. A search with twice the effort, from another seed, found a lower form, by over 0.02 J/m², in 0 of 40 bare films that keep their phase. The largest gain was 0.00 J/m², or 0% of their mean surface energy. The records give the forms so found, but a film with no such start may have missed as much."], "members": [{"member": "3 layers", "note": "It has left its phase, as it was cut. Its cut leaves two unlike faces."}, {"member": "4 layers", "note": "A film that we count as having left this phase is 0.07 J/m² lower in r²SCAN+rVV10.", "r²SCAN+rVV10": -0.93}, {"member": "5 layers", "note": "Its cut leaves two unlike faces.", "r²SCAN+rVV10": 0.85}, {"member": "6 layers", "r²SCAN+rVV10": -0.87}, {"member": "7 layers", "note": "Its cut leaves two unlike faces.", "r²SCAN+rVV10": 0.83}, {"member": "8 layers", "r²SCAN+rVV10": -0.77}, {"member": "10 layers", "r²SCAN+rVV10": -0.78}, {"member": "12 layers", "r²SCAN+rVV10": -0.72}, {"member": "16 layers", "r²SCAN+rVV10": -0.79}]}, {"quantity": "the polar shift in the film's middle, as a percentage of the crystal's", "methods_and_checks": ["Single points, in VASP unless another code is named, on r²SCAN+rVV10 structures that the learned potential PET-MAD searched, at 0 K with static nuclei. One-shot HSE06 is HSE06's energy and levels on r²SCAN+rVV10's orbitals, without self-consistency. It hasn't been checked against measurements. A search with twice the effort, from another seed, found a lower form, by over 0.02 J/m², in 0 of 40 bare films that keep their phase. The largest gain was 0.00 J/m², or 0% of their mean surface energy. The records give the forms so found, but a film with no such start may have missed as much."], "members": [{"member": "3 layers", "note": "It has left its phase, as it was cut. Its cut leaves two unlike faces."}, {"member": "4 layers", "note": "A film that we count as having left this phase is 0.07 J/m² lower in r²SCAN+rVV10.", "r²SCAN+rVV10": 87.0}, {"member": "5 layers", "note": "Its cut leaves two unlike faces.", "r²SCAN+rVV10": 93.0}, {"member": "6 layers", "r²SCAN+rVV10": 96.0}, {"member": "7 layers", "note": "Its cut leaves two unlike faces.", "r²SCAN+rVV10": 99.0}, {"member": "8 layers", "r²SCAN+rVV10": 98.0}, {"member": "10 layers", "r²SCAN+rVV10": 100.0}, {"member": "12 layers", "r²SCAN+rVV10": 100.0}, {"member": "16 layers", "r²SCAN+rVV10": 100.0}]}]}